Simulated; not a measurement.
{"formula": "Ag7Zn3", "space_group": "C2/m", "property": "Bader charges", "method": {"name": "r²SCAN, with Bader's analysis of the density", "program": "our DFT code", "known_error": "In our tests on over 100 crystals, our DFT code's and VASP's mean charges of an element differed by 0.01 e in the median, and by about 0.3 e at most, in perchlorates, where our DFT code's match a calculation with all the electrons."}, "notes": ["A Bader charge is not an oxidation state: in a salt it's usually smaller, and in an alloy it also counts how the atoms share the space.", "Our own script averages the atoms' charges, and gives any maximum of the density on a bond between two like atoms of a non-metal or metalloid to those atoms.", "Electrons between the atoms, as in an electride, count as an atom's unless the density has a maximum there."], "structure": {"cell": {"a": 14.429, "b": 4.084, "c": 5.66, "beta": 102.27}, "sites": [["Ag", "2a", 0, 0, 0], ["Ag", "4i", 0.2028, 0, 0.6149], ["Ag", "4i", 0.3917, 0, 0.1756], ["Ag", "4i", 0.4055, 0, 0.6826], ["Zn", "2c", 0, 0, 0.5], ["Zn", "4i", 0.1981, 0, 0.1149]], "relaxed_in": "r²SCAN", "starting_structure": "a calculated one from the Alexandria database"}, "values": {"mean_charges_e": {"Ag": -0.13, "Zn": 0.31}, "mean_basin_volumes_Å3": {"Ag": 17.4, "Zn": 13.7}}, "ground_state": {"method": "r²SCAN", "program": "our DFT code", "energy_above_hull_meV_per_atom": 17, "magnetic_order": "none"}, "run_times": {"this_property": ["Our DFT code, r²SCAN single point with Bader charges (10 atoms, 576 k-points): 19 s on 16 vCPUs (Intel Xeon)."]}}